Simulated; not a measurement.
{"formula": "NiPdSb6", "space_group": "C2/m", "property": "relaxed structure and formation energy", "method": {"name": "r²SCAN+rVV10", "program": "dft"}, "notes": ["A learned potential took the relaxation's first steps, and DFT finished it. No distortion of lower symmetry was looked for, except any that an order of spins or orbitals brings, so the crystal may be unstable against one.", "The values with spin–orbit coupling rest on a further run, with no atom moved. All the others leave it out.", "The hull is built from a list of measured and predicted phases of these elements, in the same method. Most of those were relaxed by a learned potential and then loosely by DFT, which in a few left the potential's cell as it was.", "In our tests the cohesive energies of 22 transition metals missed by 0.4 eV per atom on average, and a compound carries its elements' errors in proportion.", "The states at the Fermi level are averaged over about 0.1 eV.", "A label such as Sb1 counts that element's sites, in the structure's order.", "Our list of phases has no other structure of this formula, so none was compared."], "structure": {"cell": {"a": 13.135, "b": 9.296, "c": 9.305, "beta": 134.85}, "sites": [["Ni", "4e", 0.25, 0.25, 0], ["Pd", "4f", 0.25, 0.25, 0.5], ["Sb", "4i", 0.1518, 0, 0.3044], ["Sb", "4i", 0.1601, 0, 0.9954], ["Sb", "8j", 0.0079, 0.3411, 0.6643], ["Sb", "8j", 0.1586, 0.3437, 0.1513]], "relaxed_in": "r²SCAN+rVV10", "before_relaxation": {"source": "a calculated one from the Alexandria database", "space_group": "C2/m", "cell": {"a": 13.263, "b": 9.401, "c": 9.412, "beta": 134.75}, "sites": [["Ni", "4e", 0.25, 0.25, 0], ["Pd", "4f", 0.25, 0.25, 0.5], ["Sb", "4i", 0.1532, 0, 0.3045], ["Sb", "4i", 0.1603, 0, 0.9957], ["Sb", "8j", 0.0077, 0.3418, 0.6648], ["Sb", "8j", 0.158, 0.3428, 0.1508]]}}, "values": {"formation_energy_eV_per_atom": -0.18, "energy_above_hull_meV_per_atom": 30, "cohesive_energy_eV_per_atom": 3.45, "band_gap_eV": 0.0, "states_at_fermi_level_per_eV_per_atom": 0.58, "unenhanced_sommerfeld_coefficient_mJ_per_K2_per_mol_of_atoms": 1.37, "density_g_per_cm3": 7.39, "volume_Å3_per_atom": 25.17, "magnetic_order": "none", "formation_energy_with_spin_orbit_eV_per_atom": -0.175, "band_gap_with_spin_orbit_eV": 0.0, "states_at_fermi_level_with_spin_orbit_per_eV_per_atom": 0.59, "dimensions_of_bonding": 3, "is_polar": false, "nearest_neighbours_Å": {"Ni–Sb": 2.56, "Pd–Sb": 2.66}, "neighbours": {"Ni": "6 Sb (4 at 2.56 and 2 at 2.59 Å) [octahedron, angles 83 to 97°]", "Pd": "6 Sb (2 at 2.66 and 4 at 2.69 Å) [octahedron, angles 82 to 98°]", "Sb1": "2 Pd at 2.66 Å and 2 Sb at 2.91 and 2.95 Å", "Sb2": "2 Ni at 2.59 Å (127° apart) and 2 Sb at 2.91 and 2.95 Å", "Sb3": "1 Ni at 2.56 Å, 1 Pd at 2.69 Å and 2 Sb at 2.91 and 2.95 Å", "Sb4": "1 Ni at 2.56 Å, 1 Pd at 2.69 Å and 2 Sb at 2.91 and 2.96 Å"}, "lowest_mixture_of_other_formulas": [{"formula": "NiSb2", "space_group": "Pnnm", "share_of_atoms": 0.375, "formation_energy_eV_per_atom": -0.207, "structure_is_from": "the Materials Project"}, {"formula": "PdSb2", "space_group": "Pa-3", "share_of_atoms": 0.375, "formation_energy_eV_per_atom": -0.353, "structure_is_from": "the Materials Project"}, {"formula": "Sb", "share_of_atoms": 0.25}], "energy_above_that_mixture_meV_per_atom": 30}, "notes_on_the_results": {"notes": ["The formation energy is relative to ferromagnetic fcc Ni, fcc Pd (ferromagnetic in r²SCAN+rVV10, unlike the real metal; the moments lower that metal by about 10 meV per Pd atom) and rhombohedral Sb.", "The relaxed crystal is itself among the listed phases, one from Alexandria.", "No lower state came from starting with parallel or opposed spins."], "on_the_method": {"known_error": "On compounds with a large volume per atom in our tests, it missed measured formation enthalpies by 0.06 eV per atom and volumes by 1.7% on average. Its competing phases and elements may have used any of our builds. Put on one zero, their energies agreed within 0.13 meV per atom in nine of ten, but about one magnetic run in fifty ended in another state."}}, "run_times": {"relaxation_and_ground_state": ["The learned potential PET-OMat, first guess at the structure, which DFT may not use (16 atoms): 8 s on 4 vCPUs (Intel Xeon).", "r²SCAN+rVV10 single point, 13 runs: from 5 s (16 atoms, 100 k-points, light settings) to 67 s (32 atoms, 50 k-points, spin-polarised, light settings) on 16 vCPUs, summing to 5.9 min.", "r²SCAN+rVV10 relaxation, 2 runs (16 atoms, 5 steps): 13 s (105 k-points) and 53 s (6×6×6 k-mesh) on 16 vCPUs.", "r²SCAN+rVV10 single point with band energies (16 atoms, 105 k-points, bands at 171 k-points): 40 s on 16 vCPUs (Intel Xeon).", "r²SCAN+rVV10 single point with density of states (16 atoms, 60 k-points, 480-point k-mesh for the density of states): 28 s on 16 vCPUs (Intel Xeon).", "r²SCAN+rVV10+SOC single point with density of states (16 atoms, 60 k-points, 480-point k-mesh for the density of states): 3.4 min on 16 vCPUs (Intel Xeon).", "Together these used 3.1 vCPU-hours."]}}